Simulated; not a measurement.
{"formula": "Ba2Ca(BO3)2", "space_group": "R-3m", "property": "band gap under pressure", "method": {"name": "r²SCAN, from cells of slightly less and more volume with the shape and atoms relaxed, at 0 K", "program": "dft", "known_error": "In our tests of r²SCAN on nine mostly stiff crystals without moments, the gap's dE/d ln V was on average 1.0 eV from the measured one and its dE/dP 7 meV per GPa, though a soft crystal's error per GPa can be many times that."}, "notes": ["The remaining notes are on the crystal's structure and ground state.", "The gap in r²SCAN is typically 20 to 30% too narrow, by our tests."], "caution": "Some of these results are doubtful; see the notes after them.", "values": {"gap_slope_with_pressure_meV_per_GPa": 97.4, "gap_slope_with_log_volume_eV": -7.6, "least_direct_gap_slope_with_log_volume_eV": -7.6, "hydrostatic_bulk_modulus_GPa": 78.0}, "structure": {"cell": {"a": 5.496, "c": 17.451}, "sites": [["Ba", "6c", 0, 0, 0.2198], ["Ca", "3a", 0, 0, 0], ["B", "6c", 0, 0, 0.4175], ["O", "18h", 0.1454, 0.8546, 0.5832]], "relaxed_in": "r²SCAN", "starting_structure": "a calculated one from the Open Quantum Materials Database"}, "ground_state": {"method": "r²SCAN", "program": "dft", "energy_above_hull_meV_per_atom": 5, "band_gap_eV": 5.03, "magnetic_order": "none"}, "notes_on_the_results": {"notes": ["With 2% less and more volume (steps of 0.02 in ln V), and the shape and atoms relaxed, the pressure changes by +1.63 and −1.49 GPa, which is a bulk modulus of 78.0 GPa. Each 1% of volume changes a by 0.13% and c by 0.74%.", "The r²SCAN gap changes by +154 meV when squeezed and by −150 meV when stretched, so dE/d ln V is −7.60 eV and dE/dP is 97.4 meV per GPa.", "The gap stays direct, so the least direct gap has nearly the same slope.", "A small strain leads to a lower energy, so the structure may be unstable, and these results are for it with its symmetry kept.", "The remaining notes are on the crystal's structure and ground state.", "The crystal lies 5 meV per atom above another structure of this formula, a measured one (COD 1510656) in space group C2/m."]}, "run_times": {"this_property": ["r²SCAN relaxation in a fixed cell, 5 runs (11 atoms, 245 k-points): from 5 s (1 step) to 9 s (4 steps) on 16 vCPUs (AMD EPYC), summing to 38 s.", "r²SCAN single point with band energies, 3 runs (11 atoms): from 8 s (4×4×4 k-mesh, bands at 20 k-points) to 11 s (108 k-points, bands at 38 k-points) on 4 vCPUs (AMD EPYC), summing to 29 s.", "Together these used 12 vCPU-minutes."]}}